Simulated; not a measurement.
{"formula": "Hf2SnC", "space_group": "P6_3/mmc", "property": "relaxed structure and ground state", "method": {"name": "AM05", "program": "VASP 6.6.1", "in_general": "The crystal is relaxed with density functional theory in VASP, a plane-wave PAW code, using AM05, a GGA functional, with spin. DFT starts from a learned potential's guess (PET-MAD or PET-OMat) where that lies near the starting structure, and from the starting structure too where the guess goes far. A few collinear magnetic orders are tried wherever a moment survives, and the relaxation keeps the starting symmetry unless such an order lowers it. All this is at 0 K, for perfectly ordered crystals, without zero-point energy, spin–orbit coupling, a Hubbard U or long-range dispersion forces. VASP gives the energies, forces and stresses, and our own optimiser moves the atoms and the cell, with the stress corrected for the finite cutoff."}, "values": {"volume_Å3_per_atom": 16.91, "density_g_per_cm3": 11.97, "band_gap_eV": 0.0, "magnetic_order": "none"}, "structure": {"cell": {"a": 3.301, "c": 14.337}, "sites": [["Hf", "4f", "1/3", "2/3", 0.5851], ["Sn", "2c", "1/3", "2/3", 0.25], ["C", "2a", 0, 0, 0]], "relaxed_in": "AM05", "starting_structure": "a calculated one from the Materials Project", "before_relaxation": {"space_group": "P6_3/mmc", "cell": {"a": 3.327, "c": 14.416}, "sites": [["Hf", "4f", "1/3", "2/3", 0.5844], ["Sn", "2c", "1/3", "2/3", 0.25], ["C", "2a", 0, 0, 0]]}}, "notes_on_the_results": {"notes": ["Relaxed Hf₂SnC: space group P6_3/mmc, 8 atoms in the primitive cell, 16.91 Å³ per atom, 11.97 g/cm³", "Neighbours: Hf has 3 C at 2.26 Å, 3 Sn at 3.04 Å and 9 Hf (3 at 3.10 and 6 at 3.30 Å). Sn has 6 Hf at 3.04 Å and 6 Sn at 3.30 Å [anticuboctahedron]. C has 6 Hf at 2.26 Å [CHf₆ octahedron, angles 86 to 94°].", "Elemental C couldn't be calculated in AM05, so there is no formation energy.", "Magnetism: no moments. No lower state came from starting with parallel spins.", "Band gap (AM05): none, so it is a metal. The density of states at the Fermi level, averaged over about 0.1 eV, is 0.36 per eV per atom."]}, "run_times": {"this_calculation": ["VASP, AM05 single point, 4 runs (8 atoms): from 28 s (300 k-points, light settings) to 55 s (300 k-points, spin-polarised, light settings) on 16 vCPUs (AMD EPYC), summing to 3.0 min.", "The learned potential PET-OMat, finite-difference Hessian to precondition DFT's relaxation, 2 runs (8 atoms): 9 to 14 s each on 4 vCPUs (AMD EPYC).", "VASP, AM05 relaxation, 2 runs (8 atoms, 4 steps): 95 s (162 k-points) and 2.8 min (432 k-points) on 16 vCPUs.", "VASP, AM05 single point with band energies (8 atoms, 432 k-points, bands at 96 k-points): 91 s on 16 vCPUs (AMD EPYC).", "Together these used 2.4 vCPU-hours."]}}